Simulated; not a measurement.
{"formula": "MgHgTe2", "space_group": "I-42d", "property": "point defect", "of": {"defect": "N on Te's site"}, "method": {"name": "r²SCAN+rVV10 supercell at one k-point, searched from several starting structures in PBEsol, corrected for its size, and set against HSE06's band edges", "program": "VASP 6.6.1, with our DFT code for the band edges and the permittivity, and pydefect 0.10.1 for the correction", "known_error": "Twenty-four acceptors' levels were 0.26 eV from measured ones on average, and mostly too deep; formation energies were 0.5 eV off for Schottky and Frenkel pairs, nearly all in halides, and a like calculation of neutral oxygen vacancies was 0.8 eV off."}, "notes": ["Charges from +3 to −1 were calculated, in a supercell of 48 atoms whose images lie 12.1 Å apart. There, at one mean-value k-point, away from Γ, VASP relaxed 16 defect structures with PBEsol, and then, with r²SCAN+rVV10, the best at each charge that the defect held. A relaxation stops, often at its first step in the second functional, once it is predicted to gain under 4 meV more in the first or 8 meV in the second, and that gain is counted. One that runs out of steps may have up to 50 meV left. The size correction (after Kumagai and Oba) uses a static permittivity of 12.3 to 13.8 by axis.", "Only the nearest neighbours are listed, so longer bonds may be left out.", "The remaining notes are on the crystal's structure and ground state.", "The gap in r²SCAN+rVV10 is typically 20 to 30% too narrow, by our tests.", "With spin–orbit coupling a gap in r²SCAN+rVV10 is usually too narrow, so it needn't be nearer the real one than the gap without."], "caution": "Some of these results are doubtful; see the notes after them.", "values": {"stable_charges": null, "transition_levels": null, "formation_energy_with_fermi_level_at_valence_band_top_eV": null, "formation_energy_with_fermi_level_in_mid_gap_eV": null}, "structure": {"cell": {"a": 6.464, "c": 13.029}, "sites": [["Mg", "4a", 0, 0, 0], ["Hg", "4b", 0, 0, 0.5], ["Te", "8d", 0.2431, 0.25, 0.125]], "relaxed_in": "r²SCAN+rVV10", "starting_structure": "a calculated one from the Alexandria database"}, "ground_state": {"method": "r²SCAN+rVV10", "program": "our DFT code", "energy_above_hull_meV_per_atom": 15, "magnetic_order": "none"}, "notes_on_the_results": {"notes": ["The band edges are HSE06's, by our DFT code, 1.6 eV apart. Aligned by the mean electrostatic potential, HSE06's valence-band top lies 0.24 eV below r²SCAN+rVV10's, and its conduction-band bottom 0.14 eV above r²SCAN+rVV10's, whose gap is 1.25 eV with the supercell's settings. These values leave out spin–orbit coupling, which narrows the ground state's gap by 0.24 eV. Unless it is said below, a deep level stays put while those edges move, so its depth changes by that edge's shift.", "The defect's levels aren't settled, since at a charge of +3 the whole cell rearranged. Started from the same rearrangement, the perfect supercell gains nothing that matters in PBEsol, so the rearrangement is the defect's own, and reaches too far for this cell.", "The study goes on without counting those runs of the defect, so none of the numbers below is settled. As the Fermi level rises through the gap, the defect's charge goes from +1 to 0, then −1. (+1/0) lies 0.12 eV above the valence-band top and 1.51 eV below the conduction-band bottom. (0/−1) lies 0.16 eV above the valence-band top and 1.47 eV below the conduction-band bottom: its hole traps itself on a single Te (one with 2 Hg and 2 Mg neighbours). That comes from the closed shell's own orbital, counted from the band edge, which avoids the self-interaction that spreads such a carrier. This level moves with that edge, so HSE06's shift is no part of its depth.", "At a charge of −1, it has 2 Mg at 2.03 Å and 2 Hg at 2.23 Å, where Te had 2 Mg at 2.78 Å and 2 Hg at 2.83 Å. At a charge of +1, it has 2 Mg at 2.08 Å, 1 Te at 2.15 Å and 1 Hg at 2.31 Å, where Te had 2 Mg at 2.78 Å and 2 Hg at 2.83 Å (of which 1 Hg is now 4.89 Å away), and lies 1.3 Å off the site, and one Te atom has moved 1.2 Å towards the defect's site. At a charge of 0 the defect has the trapped hole. 59% of its orbital is on one Te, with 14% in all on two more Te, up to 4.5 Å away. The first Te's 2 bonds to Mg, of 2.78 to 2.81 Å, change by between −0.01 and +0.04 Å, and its 2 bonds to Hg, of 2.84 to 2.96 Å, lengthen by between 0.06 and 0.92 Å. The Te moves 0.49 Å relative to those neighbours.", "Formation energy, not settled: 3.05 eV with the Fermi level in mid-gap (3.58 eV at the valence-band top and 2.23 eV at the conduction-band bottom), under the conditions of growth that favour the defect most, with chemical potentials, counted from the elements at 0 K, of −1.03 eV for N and −0.32 eV for Te, in equilibrium with elemental Hg, N₂ gas at 1000 K and 1 bar and solid HgTe from the Materials Project. These energies put the crystal 15 meV per atom above its competing phases of other formulas, which is within the functional's error, so it is taken as level with them, which narrows the chemical potentials' range or fixes them.", "At a charge of 0 the defect can capture an electron from the conduction-band bottom, which frees 1.47 eV. Its luminescence isn't settled, since its levels aren't, so these numbers are only for information. The atoms then move, by 14.6 amu^½ Å in mass-weighted distance, and give 0.51 eV to phonons, so the emission peaks at 0.96 eV. Of that relaxation, 0.10 eV is the correction for the cell's size, mostly for the ions' polarisation beyond it. The motion and its forces are only those within the cell. By the forces that set off that motion, the phonons' mean energy is 14 meV, and so the Huang–Rhys factor is 36. That makes the band 0.20 eV wide at half its height in the cold, and 0.39 eV at 300 K. The two states' parabolas cross 0.45 eV up, which is the classical barrier to capture without light. Any error in HSE06's gap passes into these energies.", "At a charge of +3 at least one starting structure didn't settle, or rearranged the whole cell, and is left out.", "These further numbers aren't settled. A state at a charge of +3 isn't counted, since the whole cell rearranged. If it is counted, then by r²SCAN+rVV10's own states, at +3, +2, +1, 0 and −1, without the trapped one, the uncounted state at a charge of +3 misses being stable by 0.08 eV.", "Another form of this crystal is 3 meV per atom lower, so this one may be unstable to a distortion that this supercell can't hold."]}, "run_times": {"this_property": ["Our DFT code, r²SCAN single point, 2 runs (8 atoms): 9 s (32 k-points) and 13 s (147 k-points) on 4 vCPUs (AMD EPYC).", "Our DFT code, r²SCAN single point with band energies, 3 runs (8 atoms): from 9 s (32 k-points, bands at 3 k-points) to 14 s (75 k-points, bands at 4 k-points) on 4 vCPUs (AMD EPYC), summing to 36 s.", "Our DFT code, HSE06 single point (8 atoms, 75 k-points): 50 s on 16 vCPUs (AMD EPYC).", "Our DFT code, r²SCAN DFPT Γ-point phonons, permittivity and Born charges with their ground state (8 atoms, 75 k-points, further k-points of its own for the field's response): 32 s on 16 vCPUs (AMD EPYC).", "pydefect, finite-size charge corrections, 21 runs: 2 to 4 s each on 4 vCPUs (AMD EPYC), summing to 52 s.", "Its runs, timed or not, include those on the perfect crystal, and any on an element, but not those behind its hull of competing phases."]}}